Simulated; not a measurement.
{"formula": "Cs2AcU3O12", "space_group": "R-3m", "property": "magnetic ground state among collinear orders", "method": {"name": "r²SCAN", "program": "dft", "known_error": "On oxides and halides that come out as metals without a U in our tests, it told rightly whether a magnet has a net moment or is an antiferromagnet in 25 of 44, and gave moments to 32 of 38 that have no magnetic order."}, "notes": ["The moments are spins alone, and a site's is that within a sphere whose radius is about 0.4 of its atom's shortest bond.", "A label such as O1 counts that element's sites, in the structure's order.", "The values with spin–orbit coupling rest on a further run, with no atom moved and the spins started along c. All the others leave it out.", "Without a U, r²SCAN can turn an insulating oxide or halide with moments into a metal.", "r²SCAN can give a metal moments that are too large, or that the real one lacks, and can choose the wrong order."], "caution": "Some of these results are doubtful; see the notes after them.", "values": {"magnetic_order": "ferromagnetic", "kind_of_order_is_decided_in_this_method": false, "net_moment_μB_per_formula_unit": 1.0, "magnetisation_T": 0.033, "site_moments_μB": {"O1": 0.06, "O2": 0.07}, "spin_polarisation_at_fermi_level_percent": -92, "whole_band_gap_of_the_insulating_spin_eV": 2.41, "with_spin_orbit": {"net_spin_moment_μB_per_formula_unit": 0.0}, "without_it_on_the_same_k_points": {"net_spin_moment_μB_per_formula_unit": 1.0}, "list_of_orders": [{"order": "parallel spins", "energy_meV_per_magnetic_atom": 0}, {"order": "no moments", "energy_meV_per_magnetic_atom": 2.5}]}, "structure": {"cell": {"a": 8.254, "c": 17.822}, "sites": [["Cs", "6c", 0, 0, 0.387], ["Ac", "3a", 0, 0, 0], ["U", "9d", 0.5, 0, 0.5], ["O", "18h", 0.1217, 0.8783, 0.1599], ["O", "18h", 0.1654, 0.8346, 0.9414]], "relaxed_in": "r²SCAN", "starting_structure": "a calculated one from the Alexandria database"}, "ground_state": {"method": "r²SCAN", "program": "dft", "energy_above_hull_meV_per_atom": 66}, "notes_on_the_results": {"notes": ["By their coarse meshes of k-points, the list's energies can be several meV off.", "The polarisation is averaged over about 0.1 eV, and is negative since it favours the minority spin.", "The magnetic order is undecided, since the lowest states are too close to rank with confidence. One of them has no moments, and the values are for another.", "No state is clearly lower than this one, of those found from seven collinear starts. The list's distances and energies, per O, are from rougher runs with fewer k-points, on the structure relaxed from parallel spins. With the full k-points, and relaxed only where that promised a gain, the best other state lies 2.4 meV per O higher. One rougher run, whose opposed spins are slight within the atomic spheres, ended 0.6 meV per O above parallel spins, and isn't counted among the other states.", "The ground state's Fermi level lies about 0.1 eV below a gap of about 2.1 eV, with 1 hole between them for every 18 atoms. It is a half-metal, with its gap in the majority spin. The polarisation's average reaches an edge of that gap, so the polarisation isn't a half-metal's 100% in the other spin, and the crystal may only be near one.", "Its states at the Fermi level have no value with spin–orbit coupling, since the ground state and the further runs with it and without it don't all have the same net moment, which may or may not be the coupling's doing.", "The moments vanish in a run with spin–orbit coupling, so the magnetic order that is given may exist only without it."]}}